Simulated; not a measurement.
{"property": "hyperfine couplings of a paramagnetic defect, as ESR and ENDOR would see them", "host": "wurtzite ZnO", "formula": "ZnO", "defect": "an interstitial N", "symbol": "N_i", "charge": 1, "spin_S": "1", "method": "Every coupling is calculated by DFT, and not measured, in the plane-wave PAW program VASP 6.6.1 (a patched build), with the tensors as in Szász, Hornos, Marsman and Gali (Phys. Rev. B 88, 075202). Each is under its method's name: the screened hybrid HSE06; DD-PBE0, an unscreened hybrid with a share of 1/ε∞ = 0.229 of exact exchange (with ε∞ from r²SCAN in our DFT code); the meta-GGA r²SCAN; or the GGA PBEsol. With less exact exchange a trapped carrier tends to spread further. The cell has 140 sites, on r²SCAN's lattice from our DFT code, with the Γ point alone, a cutoff of 400 eV and the PAW files N, O and Zn_GW. The starting structure and the spin came from an earlier search over sites, shapes and spins, in r²SCAN and HSE06 in our DFT code. HSE06 relaxed it at that spin, aiming at forces under 0.05 eV/Å. Each method was then made self-consistent at that one structure and spin, from HSE06's orbitals. To show the one k-point's error, which is probably smaller in the hybrids, PBEsol was also run on a 2×2×2 Monkhorst–Pack mesh. The contact term includes VASP's perturbative term for the core's polarisation at N and O, which VASP finds with a GGA's potential in every method. It leaves out the frozen core's polarisation at Zn. The calculation is scalar-relativistic, with no spin–orbit coupling, and so has no g shift and no orbital term. It has no vibrations either. Nuclear spins, moments and abundances are from EasySpin's table, after Stone (IAEA INDC(NDS)-0658 and 0650). For Zn the quadrupole moment is from Stone's later table (INDC(NDS)-0833).", "lab_check": "For nuclei other than transition-metal guests' own, the method passed its check against 73 measured couplings of 45 centres: HSE06's median error in a coupling's size was 7%, with 65 within 30%. DD-PBE0's was 7%, r²SCAN's 10% and PBEsol's 19%. HSE06's median error in 16 measured quadrupole couplings' sizes was 8%, and 58 of 71 centres had the point group of their source's model. Signs weren't checked, and many of the measured values were read from abstracts or from others' tables. Another 8 measured centres have no finished calculation.", "known_error": "In tests in HSE06 on a few centres, the largest coupling of the atom with the most spin changed by up to 7% in a cell twice as large (5 centres, in SiC, AlN, Si₃N₄ and HfO₂), by up to 3% with a higher cutoff and finer grids (9 centres), and by under 1% when relaxed further (10). In the first two of those tests, weaker couplings changed by up to 11% and 6%. All of those were at the Γ point. For five more centres in smaller cells of InGaZnO₄, In₂O₃ and ZnO, three of them at a mean-value point, the higher cutoff and finer grids changed none by over 4%. In narrower gaps the spin reaches further, and the errors are larger: for Se⁺ in Si, in PBEsol, 512 sites on a mesh changed the nearest Si's coupling by about 20%, and a weaker one by over a factor of two. Each PAW file was tested on a few small radicals or free ions, against all-electron X2C in PySCF in the same functional, with the coupling's operator by our own code. Each isotope below has VASP's error in a for the worst test with s-like spin, and for the worst with pure p or d spin, whose a comes from polarisation alone, where there was such a test. Those errors are percentages of the all-electron HSE06 value, and a positive one lies on the side away from zero. With p or d spin, much of r²SCAN's and PBEsol's difference from HSE06 in a is this error in the core's treatment, so b and the atoms' spins compare the functionals more fairly. The field gradients weren't tested in that way. Quadrupole couplings of B, Zn, Ga, Ge and In may be somewhat off. Searching 47 defects again, with three times the random moves, found a state that was over 0.1 eV lower at 5 of their 154 stable charges (3%), all in oxides.", "definitions": "Couplings are for H = S·A·I, with the state's whole spin S, and include the sign of the isotope's magnetic moment. The isotropic part a is the contact term. The axial part b is half of the dipolar principal value of largest size, so an axial tensor has a + 2b along its axis and a − b across it. At g = 2, 28.0 MHz splits a line by 1 mT. Vzz is the electric field gradient's principal value of largest size, and η is |Vxx − Vyy|/|Vzz|. In the methods other than HSE06, b and Vzz are from the principal values whose axes lie nearest to HSE06's. An atom's spin is the net spin, in electrons, of all the space that is nearer to it than to any other atom, so a vacancy's is shared among its neighbours. The parts by angular momentum are those within its PAW sphere, which misses much of a diffuse orbital and can take in some of a neighbour's. Places are in Å from the defect's middle. They and the axes are in the Cartesian frame of the primitive cell below. A small v is a vacancy.", "structure_in_HSE06": {"in_words": "One N lies 0.55 Å from a 4-fold site of O, with 1 O at 1.25 Å and 2 Zn at 2.07 Å. Of the host's other atoms, these have drawn apart: Zn–O from 1.97 to 2.82 Å and O–Zn from 1.97 to 2.82 Å.", "atoms_as_element_x_y_z_spin": ["N 0.00 0.00 0.00 1.16", "O 0.00 -1.02 -0.73 0.57", "Zn 1.90 0.69 0.48 0.05", "Zn -1.90 0.69 0.48 0.05"]}, "spin_on_all_atoms_by_element": {"HSE06": {"N": 1.16, "O": 0.71, "Zn": 0.13}, "DD-PBE0": {"N": 1.15, "O": 0.71, "Zn": 0.14}, "r²SCAN": {"N": 1.12, "O": 0.72, "Zn": 0.16}, "PBEsol": {"N": 1.05, "O": 0.75, "Zn": 0.2}, "PBEsol on the mesh": {"N": 1.05, "O": 0.75, "Zn": 0.2}}, "isotopes": {"¹⁴N": {"I": "1", "γ/2π_MHz/T": 3.078, "Q_barn": 0.02044, "natural_abundance_percent": 99.632, "tests_on_radicals": {"with s-like spin": {"all_electron_a_in_HSE06_MHz": 127, "VASP's_error_percent": {"HSE06": 2, "r²SCAN": 13, "PBEsol": 5}}, "with pure p spin": {"all_electron_a_in_HSE06_MHz": 26.2, "VASP's_error_percent": {"HSE06": 6, "r²SCAN": 67, "PBEsol": 22}}, "VASP's_error_in_b_in_HSE06_percent": 3}}, "¹⁷O": {"I": "5/2", "γ/2π_MHz/T": -5.774, "Q_barn": -0.0256, "natural_abundance_percent": 0.038, "tests_on_radicals": {"with s-like spin": {"all_electron_a_in_HSE06_MHz": -275, "VASP's_error_percent": {"HSE06": 3, "r²SCAN": 15, "PBEsol": 6}}, "with pure p spin": {"all_electron_a_in_HSE06_MHz": -58.8, "VASP's_error_percent": {"HSE06": 5, "r²SCAN": 69, "PBEsol": 19}}, "VASP's_error_in_b_in_HSE06_percent": 2}}, "⁶⁷Zn": {"I": "5/2", "γ/2π_MHz/T": 2.669, "Q_barn": 0.122, "natural_abundance_percent": 4.1, "tests_on_radicals": {"with s-like spin": {"all_electron_a_in_HSE06_MHz": 577, "VASP's_error_percent": {"HSE06": -2, "r²SCAN": -1, "PBEsol": 0}}, "VASP's_error_in_b_in_HSE06_percent": 3}}}, "about_the_shells": "No symmetry was imposed on the runs. The approximate point group has those of the crystal's operations that keep the nearby atoms within 0.07 Å (0.2 Å in a flexible network, if its bonds match), and the main spins and their couplings within 15%, in HSE06 or on a mesh if one was run. Spins and tensors are averaged over it, since the supercell and its k-point often have less symmetry than the defect. Where they split like nuclei by more than that, the group found is too low. A shell is the nuclei of one element that lie about as far from the defect's middle and whose principal values match within about 5% of the largest, by symmetry or by chance. Its values are their mean, and its place, neighbours and axis are those of one of them. Only the defect's own atoms, those with the most spin and the most strongly coupled are given, and none that lies nearly as close to the defect's image in the next cell. The values are for one frozen structure, whose spin can be gathered on fewer atoms than ESR finds. A real centre that hops or tunnels between like distortions shows their average, and one on another of the host's sites may differ.", "approximate_point_group": "Cs", "shells": [{"nucleus": "¹⁴N", "count": 1, "role": "the defect's own and the one with the most spin in HSE06", "place_Å": "0.00 0.00 0.00", "neighbours": "1 O at 1.25 Å and 2 Zn at 2.07 Å", "spin_on_each_atom": {"HSE06": 1.159, "DD-PBE0": 1.153, "r²SCAN": 1.121, "PBEsol": 1.05, "PBEsol on the mesh": 1.049}, "spin_in_its_sphere_in_HSE06": {"s": 0.027, "p": 0.796}, "isotropic_a_MHz": {"HSE06": 18.7, "DD-PBE0": 17.8, "r²SCAN": 35.1, "PBEsol": 12.5, "PBEsol on the mesh": 12.3}, "core's_part_of_a_in_HSE06_MHz": -32.6, "axial_b_MHz": {"HSE06": -17.0, "DD-PBE0": -16.9, "r²SCAN": -16.7, "PBEsol": -14.8, "PBEsol on the mesh": -14.8}, "principal_values_in_HSE06_MHz": [43.2, 28.1, -15.3], "axis_of_b_in_HSE06": "0.00 0.81 0.58", "quadrupole_coupling_eQVzz/h_MHz": {"HSE06": 1.89, "DD-PBE0": 1.9, "r²SCAN": 2.13, "PBEsol": 2.07, "PBEsol on the mesh": 2.03}, "η_in_HSE06": 0.39}, {"nucleus": "¹⁷O", "count": 1, "place_Å": "0.00 -1.02 -0.73", "from_the_nearest_atom_with_the_most_spin_Å": 1.25, "neighbours": "1 N at 1.25 Å and 2 Zn at 2.11 to 2.13 Å", "spin_on_each_atom": {"HSE06": 0.574, "DD-PBE0": 0.574, "r²SCAN": 0.558, "PBEsol": 0.553, "PBEsol on the mesh": 0.555}, "spin_in_its_sphere_in_HSE06": {"s": 0.009, "p": 0.47}, "isotropic_a_MHz": {"HSE06": -27.4, "DD-PBE0": -25.7, "r²SCAN": -40.5, "PBEsol": -11.0, "PBEsol on the mesh": -11.1}, "core's_part_of_a_in_HSE06_MHz": 43.7, "axial_b_MHz": {"HSE06": 27.0, "DD-PBE0": 26.8, "r²SCAN": 26.1, "PBEsol": 24.7, "PBEsol on the mesh": 24.8}, "principal_values_in_HSE06_MHz": [-68.1, -40.6, 26.5], "axis_of_b_in_HSE06": "0.00 0.81 0.58", "quadrupole_coupling_eQVzz/h_MHz": {"HSE06": -6.89, "DD-PBE0": -6.89, "r²SCAN": -7.0, "PBEsol": -6.6, "PBEsol on the mesh": -6.54}, "η_in_HSE06": 0.16}, {"nucleus": "¹⁷O", "count": 2, "place_Å": "1.65 0.50 2.39", "from_the_nearest_atom_with_the_most_spin_Å": 2.95, "neighbours": "4 Zn at 1.93 to 1.98 Å", "spin_on_each_atom": {"HSE06": 0.025, "DD-PBE0": 0.025, "r²SCAN": 0.029, "PBEsol": 0.033, "PBEsol on the mesh": 0.033}, "spin_in_its_sphere_in_HSE06": {"s": 0.001, "p": 0.021}, "isotropic_a_MHz": {"HSE06": -5.54, "DD-PBE0": -5.56, "r²SCAN": -6.54, "PBEsol": -6.54, "PBEsol on the mesh": -6.57}, "core's_part_of_a_in_HSE06_MHz": 1.76, "axial_b_MHz": {"HSE06": -2.3, "DD-PBE0": -2.33, "r²SCAN": -2.65, "PBEsol": -2.78, "PBEsol on the mesh": -2.74}, "principal_values_in_HSE06_MHz": [-10.1, -3.34, -3.13], "axis_of_b_in_HSE06": "0.47 0.26 0.84", "quadrupole_coupling_eQVzz/h_MHz": {"HSE06": -0.86, "DD-PBE0": -0.86, "r²SCAN": -0.81, "PBEsol": -0.8, "PBEsol on the mesh": -0.82}, "η_in_HSE06": 0.74}, {"nucleus": "⁶⁷Zn", "count": 2, "place_Å": "-1.90 0.69 0.48", "from_the_nearest_atom_with_the_most_spin_Å": 2.07, "neighbours": "3 O at 1.92 to 1.93 Å and 1 N at 2.07 Å", "spin_on_each_atom": {"HSE06": 0.049, "DD-PBE0": 0.05, "r²SCAN": 0.054, "PBEsol": 0.062, "PBEsol on the mesh": 0.063}, "spin_in_its_sphere_in_HSE06": {"s": 0.002, "p": 0.021, "d": 0.025}, "isotropic_a_MHz": {"HSE06": 2.11, "DD-PBE0": 2.23, "r²SCAN": 1.04, "PBEsol": 6.04, "PBEsol on the mesh": 6.81}, "axial_b_MHz": {"HSE06": 3.63, "DD-PBE0": 3.67, "r²SCAN": 3.9, "PBEsol": 4.11, "PBEsol on the mesh": 4.11}, "principal_values_in_HSE06_MHz": [9.36, -1.95, -1.09], "axis_of_b_in_HSE06": "0.86 -0.42 -0.30", "quadrupole_coupling_eQVzz/h_MHz": {"HSE06": 30.2, "DD-PBE0": 30.2, "r²SCAN": 29.9, "PBEsol": 29.2, "PBEsol on the mesh": 28.9}, "η_in_HSE06": 0.09}, {"nucleus": "¹⁷O", "count": 2, "place_Å": "-1.65 2.42 -0.30", "from_the_nearest_atom_with_the_most_spin_Å": 2.95, "neighbours": "4 Zn at 1.92 to 1.98 Å", "spin_on_each_atom": {"HSE06": 0.023, "DD-PBE0": 0.024, "r²SCAN": 0.028, "PBEsol": 0.031, "PBEsol on the mesh": 0.031}, "spin_in_its_sphere_in_HSE06": {"s": 0.001, "p": 0.019}, "isotropic_a_MHz": {"HSE06": -4.99, "DD-PBE0": -5.0, "r²SCAN": -5.87, "PBEsol": -5.44, "PBEsol on the mesh": -5.86}, "core's_part_of_a_in_HSE06_MHz": 1.6, "axial_b_MHz": {"HSE06": -2.17, "DD-PBE0": -2.19, "r²SCAN": -2.5, "PBEsol": -2.63, "PBEsol on the mesh": -2.58}, "principal_values_in_HSE06_MHz": [-9.32, -2.87, -2.77], "axis_of_b_in_HSE06": "-0.45 0.89 -0.07", "quadrupole_coupling_eQVzz/h_MHz": {"HSE06": -0.97, "DD-PBE0": -0.97, "r²SCAN": -0.92, "PBEsol": -0.91, "PBEsol on the mesh": -0.93}, "η_in_HSE06": 0.6}, {"nucleus": "⁶⁷Zn", "count": 1, "place_Å": "0.00 -2.77 0.43", "from_the_nearest_atom_with_the_most_spin_Å": 2.81, "neighbours": "4 O at 1.91 to 2.11 Å", "spin_on_each_atom": {"HSE06": 0.011, "DD-PBE0": 0.012, "r²SCAN": 0.014, "PBEsol": 0.019, "PBEsol on the mesh": 0.019}, "spin_in_its_sphere_in_HSE06": {"s": 0.001, "p": 0.005, "d": 0.006}, "isotropic_a_MHz": {"HSE06": 2.81, "DD-PBE0": 2.93, "r²SCAN": 3.96, "PBEsol": 4.75, "PBEsol on the mesh": 4.91}, "axial_b_MHz": {"HSE06": 1.05, "DD-PBE0": 1.07, "r²SCAN": 1.17, "PBEsol": 1.39, "PBEsol on the mesh": 1.39}, "principal_values_in_HSE06_MHz": [4.9, 1.88, 1.64], "axis_of_b_in_HSE06": "0.00 0.84 -0.54", "quadrupole_coupling_eQVzz/h_MHz": {"HSE06": 36.5, "DD-PBE0": 36.6, "r²SCAN": 35.9, "PBEsol": 35.9, "PBEsol on the mesh": 35.6}, "η_in_HSE06": 0.12}, {"nucleus": "⁶⁷Zn", "count": 1, "place_Å": "0.00 -0.53 -2.80", "from_the_nearest_atom_with_the_most_spin_Å": 2.85, "neighbours": "4 O at 1.92 to 2.13 Å", "spin_on_each_atom": {"HSE06": 0.014, "DD-PBE0": 0.014, "r²SCAN": 0.017, "PBEsol": 0.022, "PBEsol on the mesh": 0.022}, "spin_in_its_sphere_in_HSE06": {"s": 0.001, "p": 0.004, "d": 0.008}, "isotropic_a_MHz": {"HSE06": 2.64, "DD-PBE0": 2.74, "r²SCAN": 3.63, "PBEsol": 4.75, "PBEsol on the mesh": 4.53}, "axial_b_MHz": {"HSE06": 0.98, "DD-PBE0": 1.0, "r²SCAN": 1.1, "PBEsol": 1.31, "PBEsol on the mesh": 1.31}, "principal_values_in_HSE06_MHz": [4.6, 1.82, 1.51], "axis_of_b_in_HSE06": "0.00 -0.23 0.97", "quadrupole_coupling_eQVzz/h_MHz": {"HSE06": 34.5, "DD-PBE0": 34.6, "r²SCAN": 33.9, "PBEsol": 33.9, "PBEsol on the mesh": 33.7}, "η_in_HSE06": 0.1}, {"nucleus": "¹⁷O", "count": 2, "place_Å": "-1.66 -3.35 -0.32", "from_the_nearest_atom_with_the_most_spin_Å": 3.75, "neighbours": "4 Zn at 1.91 to 1.99 Å", "spin_on_each_atom": {"HSE06": 0.006, "DD-PBE0": 0.007, "r²SCAN": 0.008, "PBEsol": 0.01, "PBEsol on the mesh": 0.01}, "spin_in_its_sphere_in_HSE06": {"p": 0.005}, "isotropic_a_MHz": {"HSE06": -1.92, "DD-PBE0": -1.96, "r²SCAN": -2.45, "PBEsol": -2.5, "PBEsol on the mesh": -2.58}, "core's_part_of_a_in_HSE06_MHz": 0.41, "axial_b_MHz": {"HSE06": -0.71, "DD-PBE0": -0.72, "r²SCAN": -0.79, "PBEsol": -0.9, "PBEsol on the mesh": -0.9}, "principal_values_in_HSE06_MHz": [-3.33, -1.26, -1.17], "axis_of_b_in_HSE06": "0.60 0.80 -0.07", "quadrupole_coupling_eQVzz/h_MHz": {"HSE06": -1.14, "DD-PBE0": -1.14, "r²SCAN": -1.1, "PBEsol": -1.1, "PBEsol on the mesh": -1.12}, "η_in_HSE06": 0.72}], "zero_field_splitting": {"about": "It's for H = D(Sz² − S(S+1)/3) + E(Sx² − Sy²), and has only the electrons' magnetic dipole interaction, in one spin-polarised determinant. That leaves out spin–orbit coupling, which matters beside heavier atoms, or where two spins share one atom or a diatomic. It isn't corrected for spin contamination, which can change it by tens of per cent. A D or an E under about 150 MHz can be wholly the supercell's, and where E is near D/3, D's sign means little. Unless symmetry makes it zero, a small E beside a large D is rough, and is given only as a bound. It missed its check against 8 measured centres in diamond, SiC and h-BN: HSE06's median error in D's size was 42%, with 6 too large, and PBEsol's was 23%.", "D_MHz": {"HSE06": 33695, "DD-PBE0": 33294, "r²SCAN": 32790, "PBEsol": 26571}, "size_of_E_MHz": {"HSE06": "under 440", "DD-PBE0": "under 430", "r²SCAN": "under 550", "PBEsol": "under 380"}, "axis_in_HSE06": "0.00 0.81 0.58"}, "agreement_between_methods": {"about": "Each is against HSE06. The overlap is 1 − Σ|s − s′|/Σ(|s| + |s′|) over all atoms, and is 1 where their spins are the same. The counts and the mean are over the shells above that have a principal value of 5 MHz or more in HSE06, and the mean is of the changes' sizes, in the principal value whose axis lies nearest to that of HSE06's largest. DD-PBE0 has nearly HSE06's share of exact exchange in this host, so their agreement is little test.", "DD-PBE0": {"overlap_of_the_atoms'_spins": 1.0, "shells_with_the_same_sign_of_a": "5 of 5", "same_strongest_shell": true, "mean_change_in_the_largest_principal_value_percent": 2}, "r²SCAN": {"overlap_of_the_atoms'_spins": 0.97, "shells_with_the_same_sign_of_a": "5 of 5", "same_strongest_shell": true, "mean_change_in_the_largest_principal_value_percent": 18}, "PBEsol": {"overlap_of_the_atoms'_spins": 0.94, "shells_with_the_same_sign_of_a": "5 of 5", "same_strongest_shell": true, "mean_change_in_the_largest_principal_value_percent": 28}}, "host_crystal": {"space_group": "P6_3mc", "primitive_cell_Å": ["3.2354 0.0000 0.0000", "-1.6177 2.8020 0.0000", "0.0000 0.0000 5.2115"], "supercell_matrix": [[2, 4, -1], [1, -3, -1], [-4, -3, -1]], "nearest_image_Å": 12.4}, "run_times": ["a rough start in PBEsol or PBEsol+U, an HSE06 relaxation, and the couplings in HSE06 and then in the three other methods, and in PBEsol on a mesh, in VASP (141 atoms): 8,533 s on 32 vCPUs (Intel Xeon)."]}